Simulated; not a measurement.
{"formula": "LaAlO3", "space_group": "R-3c", "property": "core-level shift in X-ray photoemission", "of": {"line": "O 1s", "reference": "IrO₂, in space group 136"}, "method": {"name": "r²SCAN without spin–orbit coupling, with a core electron taken out of one atom in a supercell of 80 atoms, and the valence electrons relaxed (ΔSCF). Our own script subtracts the reference crystal's result", "program": "VASP 6.6.1, with our DFT code and pydefect 0.10.1 for a charged supercell's images", "known_error": "In our tests on 16 lines of oxides with a gap, 11 shifts were 0.4 to 1.5 eV above the measured ones, by 1.1 on average, and the others, which were Ti's and those of the narrow-gap Bi₂O₂Se, were up to 0.8 below them."}, "notes": ["The hole leaves the supercell charged. The screening part includes a correction of +0.49 eV for its periodic images, with the electrons' permittivity of 4.4 that our DFT code gives in r²SCAN.", "Counted from the valence band's top, as the known error's measurements of such crystals are too, a shift tells as much of that top as of the atom's charge. Counted from the Fermi level, as most spectra are, the line would lie higher by up to that top's real distance from the conduction band. The top is r²SCAN's, whose error differs between kinds of state, so a small shift between two crystals with unlike tops may be the functional's.", "A positive shift is a higher binding energy than the reference's. The initial-state part is from the level's depth in the ground state, and the screening part is positive where the hole is screened less well than in the reference. Satellites, vibrations and surfaces are left out.", "The level's depth is from the crystal's own cell, and the screening part from two runs of the supercell with the same settings, with the hole and without. There the hole's atom is a species of its own, and the others may have softer PAW files.", "The reference was calculated at its measured structure.", "The remaining notes are on the crystal's structure and ground state.", "The gap in r²SCAN is typically 20 to 30% too narrow, by our tests."], "structure": {"cell": {"a": 5.368, "c": 13.11}, "sites": [["La", "6a", 0, 0, 0.25], ["Al", "6b", 0, 0, 0], ["O", "18e", 0.4704, 0, 0.25]], "relaxed_in": "r²SCAN", "starting_structure": "a measured one from the Crystallography Open Database"}, "values": {"binding_energy_from_the_valence_band_top_eV": 528.05, "binding_energy_shift_eV": -1.95, "initial_state_part_eV": -3.8, "screening_part_eV": 1.85, "counted_from": "the valence band's top", "reference_counted_from": "the Fermi level"}, "ground_state": {"method": "r²SCAN", "program": "our DFT code", "energy_above_hull_meV_per_atom": 0, "magnetic_order": "none"}, "run_times": {"this_property": ["Our DFT code, r²SCAN DFPT permittivity and Born charges with their ground state (10 atoms, 108 k-points, 108-point k-mesh for the density and further k-points of its own for the field's response): 36 s on 4 vCPUs (Intel Xeon).", "pydefect, image-charge correction: 2 s on 4 vCPUs (AMD EPYC).", "Its runs, timed or not, include those on its reference."]}}